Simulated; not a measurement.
{"formula": "CsHIF7", "space_group": "P-1", "property": "vacancy", "of": {"defect": "I vacancy", "charge": 0}, "method": {"name": "r²SCAN supercell, relaxed in a fixed cell", "program": "dft", "known_error": "In 25 pure metals the vacancy's energy was 0.3 eV from the measured one on average and up to 1.1 eV off, and five vacancies other than O's in compounds with a gap were 0.2 to 1.1 eV too low; no alloy or metallic compound was checked, and of magnetic compounds only two oxides, whose O vacancies were 0.3 and 0.9 eV too high."}, "notes": ["Only the neutral defect was calculated, though in a crystal with a gap a charged one may cost less.", "The values leave out spin–orbit coupling.", "The remaining notes are on the crystal's structure and ground state.", "The gap of a halide in r²SCAN is typically 25 to 35% too narrow, by our tests.", "With spin–orbit coupling a gap in r²SCAN is usually too narrow, so it needn't be nearer the real one than the gap without."], "caution": "Some of these results are doubtful; see the notes after them.", "structure": {"cell": {"a": 5.324, "b": 8.197, "c": 8.442, "alpha": 108.7, "beta": 106.31, "gamma": 92.14}, "sites": [["Cs", "2i", 0.1556, 0.3307, 0.2264], ["H", "2i", 0.1883, 0.7147, 0.5559], ["I", "2i", 0.3041, 0.1471, 0.7315], ["F", "2i", 0.0583, 0.8469, 0.5317], ["F", "2i", 0.115, 0.3307, 0.8327], ["F", "2i", 0.2264, 0.0367, 0.8886], ["F", "2i", 0.2716, 0.6165, 0.5852], ["F", "2i", 0.41, 0.9895, 0.2913], ["F", "2i", 0.4346, 0.7263, 0.0569], ["F", "2i", 0.4722, 0.3068, 0.6554]], "relaxed_in": "r²SCAN", "starting_structure": "a measured one from the Crystallography Open Database"}, "values": {"formation_energy_with_its_atom_put_in_its_element_eV": null, "element_as": null, "change_of_net_moment_muB": null}, "ground_state": {"method": "r²SCAN", "program": "dft", "energy_above_hull_meV_per_atom": 0, "magnetic_order": "none"}, "notes_on_the_results": {"notes": ["Those differ slightly, which adds to the error of any difference between the runs, and can by itself fail a check.", "Its energy isn't settled. Of the 63 atoms over 5.0 Å away, it moves 1 by more than the 0.5 Å that is allowed. The largest such move is F's 0.59 Å, so the supercell may be too small for it, or the crystal unstable. In a supercell of 100 atoms that repeats every 11.6 Å, the calculation gave 10.50 eV for the vacancy, against solid I₂ (space group Cmce). The cell's net moment changed by 1.00 μB. A lone vacancy's energy in this crystal may be very different, so nothing here counts as a value. A learned potential (PET-OMat) gave DFT its first guess. Ten further starting structures for DFT had a new bond or two between the vacancy's anions, or one anion moved into the empty site. One of the second kind gave the lowest form."]}, "run_times": {"this_property": ["The learned potential PET-OMat, relaxations of a supercell with a vacancy (99 atoms, 1 defect position): 6.5 min on 16 vCPUs (AMD EPYC).", "r²SCAN relaxation in a fixed cell, 27 runs (4 k-points): from 74 s (99 atoms, spin-polarised, 8 steps) to 9.2 min (99 atoms, spin-polarised, 26 steps) on 16 vCPUs (AMD EPYC), summing to 87 min.", "r²SCAN single point, 28 runs: from 10 s (20 atoms, 60 k-points) to 1.9 min (99 atoms, 12 k-points, spin-polarised) on 16 vCPUs (AMD EPYC), summing to 25 min.", "r²SCAN single point (20 atoms, 20 k-points): 6 s on 4 vCPUs (AMD EPYC).", "r²SCAN single point, 2 runs (99 atoms, 4 k-points, spin-polarised): 4.0 to 6.1 min each on 16 vCPUs (AMD EPYC).", "Together these used 34 vCPU-hours.", "Its runs, timed or not, include those on the perfect crystal, but not any shared ones behind its element's energy."]}}